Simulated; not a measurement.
{"series": "Two layers of WSe₂, parallel", "what_changes": "the vertical pressure", "about": "These values are gathered from the members' own records, and the series may have further members that aren't given here. A pair of members is compared in the methods that have both. The methods disagree on it if two put it in opposite orders, each by more than any stated margin, and it's otherwise too close to tell if one is within that margin. Signs are counted likewise. A percentage is null where the mean size is within the margin. Agreement between methods doesn't show that they're right.", "quantities": [{"quantity": "the size of the change in the potential's step between the two hollow stackings, in mV", "methods_and_checks": ["Plane-wave PAW DFT in VASP, for free-standing layers with static nuclei, each in its method's own structure. Any values in HSE06 or the RPA are instead single points on the r²SCAN+rVV10 structures. Each layer's type of structure is assumed, and it may never have been made in that form. r²SCAN+rVV10's steps are 10% off measured ones in bilayers and 20% in thicker stacks, for BN and dichalcogenides. It puts MoS₂'s above those of WS₂, MoSe₂ and WSe₂, where the one study of all four puts it lowest. Barriers, binding energies and gaps weren't checked against measurements, and the one wall's width that was is 51% too large. "], "members": [{"member": "0 GPa", "r²SCAN+rVV10": 95.4, "LDA": 133.5, "HSE06-D3(BJ)": 89.4}, {"member": "0.5 GPa", "r²SCAN+rVV10": 108.9, "LDA": 150.5, "HSE06-D3(BJ)": 102.9}, {"member": "1 GPa", "r²SCAN+rVV10": 123.4, "LDA": 164.9, "HSE06-D3(BJ)": 117.4}, {"member": "2 GPa", "r²SCAN+rVV10": 146.9, "LDA": 191.2, "HSE06-D3(BJ)": 141.3}, {"member": "4 GPa", "r²SCAN+rVV10": 189.4, "LDA": 231.5, "HSE06-D3(BJ)": 184.8}, {"member": "8 GPa", "r²SCAN+rVV10": 257.1, "LDA": 291.7, "HSE06-D3(BJ)": 255.3}], "agreement": {"all methods": {"on_each_member's_sign": {"agree": 6, "disagree": 0}, "on_each_pair's_order": {"agree": 15, "disagree": 0}}, "LDA against r²SCAN+rVV10": {"on_each_member's_sign": {"agree": 6, "disagree": 0}, "on_each_pair's_order": {"agree": 15, "disagree": 0}, "mean_difference": 40.4, "mean_absolute_difference_as_percent_of_the_mean_size": 26.3, "mean_absolute_difference_in_changes_between_members_as_percent_of_their_mean_size": 5.6}, "HSE06-D3(BJ) against r²SCAN+rVV10": {"on_each_member's_sign": {"agree": 6, "disagree": 0}, "on_each_pair's_order": {"agree": 15, "disagree": 0}, "mean_difference": -5.0, "mean_absolute_difference_as_percent_of_the_mean_size": 3.3, "mean_absolute_difference_in_changes_between_members_as_percent_of_their_mean_size": 2.4}}}, {"quantity": "the barrier to sliding out of the lower hollow, in meV per cell"}, {"quantity": "the spacing in the lower hollow, in Å", "methods_and_checks": ["Plane-wave PAW DFT in VASP, for free-standing layers with static nuclei, each in its method's own structure. Any values in HSE06 or the RPA are instead single points on the r²SCAN+rVV10 structures. Each layer's type of structure is assumed, and it may never have been made in that form. r²SCAN+rVV10's steps are 10% off measured ones in bilayers and 20% in thicker stacks, for BN and dichalcogenides. It puts MoS₂'s above those of WS₂, MoSe₂ and WSe₂, where the one study of all four puts it lowest. Barriers, binding energies and gaps weren't checked against measurements, and the one wall's width that was is 51% too large. "], "members": [{"member": "0 GPa", "r²SCAN+rVV10": 3.28, "LDA": 3.078}, {"member": "0.5 GPa", "r²SCAN+rVV10": 3.216, "LDA": 3.015}, {"member": "1 GPa", "r²SCAN+rVV10": 3.153, "LDA": 2.964}, {"member": "2 GPa", "r²SCAN+rVV10": 3.062, "LDA": 2.88}, {"member": "4 GPa", "r²SCAN+rVV10": 2.922, "LDA": 2.763}, {"member": "8 GPa", "r²SCAN+rVV10": 2.736, "LDA": 2.605}], "agreement": {"margin": 0.005, "all methods": {"on_each_member's_sign": {"agree": 6, "disagree": 0}, "on_each_pair's_order": {"agree": 15, "disagree": 0}}, "LDA against r²SCAN+rVV10": {"on_each_member's_sign": {"agree": 6, "disagree": 0}, "on_each_pair's_order": {"agree": 15, "disagree": 0}, "mean_difference": -0.177, "mean_absolute_difference_as_percent_of_the_mean_size": 5.8, "mean_absolute_difference_in_changes_between_members_as_percent_of_their_mean_size": 13.2}}}, {"quantity": "the gap in the hollow that is lower in r²SCAN+rVV10, in eV", "methods_and_checks": ["Plane-wave PAW DFT in VASP, for free-standing layers with static nuclei, each in its method's own structure. Any values in HSE06 or the RPA are instead single points on the r²SCAN+rVV10 structures. Each layer's type of structure is assumed, and it may never have been made in that form. r²SCAN+rVV10's steps are 10% off measured ones in bilayers and 20% in thicker stacks, for BN and dichalcogenides. It puts MoS₂'s above those of WS₂, MoSe₂ and WSe₂, where the one study of all four puts it lowest. Barriers, binding energies and gaps weren't checked against measurements, and the one wall's width that was is 51% too large. "], "members": [{"member": "0 GPa", "r²SCAN+rVV10": 1.548, "LDA": 1.298, "HSE06": 1.929}, {"member": "0.5 GPa", "r²SCAN+rVV10": 1.503, "LDA": 1.246, "HSE06": 1.88}, {"member": "1 GPa", "r²SCAN+rVV10": 1.453, "LDA": 1.201, "HSE06": 1.827}, {"member": "2 GPa", "r²SCAN+rVV10": 1.372, "LDA": 1.123, "HSE06": 1.739}, {"member": "4 GPa", "r²SCAN+rVV10": 1.224, "LDA": 1.001, "HSE06": 1.578}, {"member": "8 GPa", "r²SCAN+rVV10": 0.969, "LDA": 0.813, "HSE06": 1.301}], "agreement": {"margin": 0.02, "all methods": {"on_each_member's_sign": {"agree": 6, "disagree": 0}, "on_each_pair's_order": {"agree": 10, "disagree": 0, "too_close_to_tell": 5}}, "LDA against r²SCAN+rVV10": {"on_each_member's_sign": {"agree": 6, "disagree": 0}, "on_each_pair's_order": {"agree": 15, "disagree": 0}, "mean_difference": -0.231, "mean_absolute_difference_as_percent_of_the_mean_size": 17.2, "mean_absolute_difference_in_changes_between_members_as_percent_of_their_mean_size": 15.6}, "HSE06 against r²SCAN+rVV10": {"on_each_member's_sign": {"agree": 6, "disagree": 0}, "on_each_pair's_order": {"agree": 15, "disagree": 0}, "mean_difference": 0.364, "mean_absolute_difference_as_percent_of_the_mean_size": 27.1, "mean_absolute_difference_in_changes_between_members_as_percent_of_their_mean_size": 8.4}}}, {"quantity": "a lone shear wall's width in the continuum model, in nm", "methods_and_checks": ["Plane-wave PAW DFT in VASP, for free-standing layers with static nuclei, each in its method's own structure. Any values in HSE06 or the RPA are instead single points on the r²SCAN+rVV10 structures. Each layer's type of structure is assumed, and it may never have been made in that form. r²SCAN+rVV10's steps are 10% off measured ones in bilayers and 20% in thicker stacks, for BN and dichalcogenides. It puts MoS₂'s above those of WS₂, MoSe₂ and WSe₂, where the one study of all four puts it lowest. Barriers, binding energies and gaps weren't checked against measurements, and the one wall's width that was is 51% too large. "], "members": [{"member": "0 GPa", "r²SCAN+rVV10": 4.45, "LDA": 3.87}, {"member": "0.5 GPa", "r²SCAN+rVV10": 4.03, "LDA": 3.51}, {"member": "1 GPa", "r²SCAN+rVV10": 3.74, "LDA": 3.25}, {"member": "2 GPa", "r²SCAN+rVV10": 3.29, "LDA": 2.88}, {"member": "4 GPa", "r²SCAN+rVV10": 2.75, "LDA": 2.43}, {"member": "8 GPa", "r²SCAN+rVV10": 2.18, "LDA": 1.96}]}]}